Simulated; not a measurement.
{"formula": "Fe3Se4S2", "space_group": "Pm", "property": "Mössbauer parameters", "of": {"nucleus": "57Fe"}, "method": {"name": "r²SCAN", "program": "dft", "known_error": "In our tests its isomer shifts missed 37 measured ones by 0.07 mm/s on average, and its splittings were typically a quarter off, but far more in FeSi, FeP and FeSe and where d orbitals are nearly degenerate."}, "notes": ["The parameters are for atoms at rest. Velocities are for the γ ray of 14.41 keV. The splitting has the sign of eQVzz, for the excited level's tabulated quadrupole moment Q of +160 mb (Stone, IAEA, INDC(NDS)-0833, 2021). A site's number counts its element's sites in the structure's order.", "The isomer shift is against α-iron, at room temperature, from the density at the nucleus by a straight line that is fitted to the measured shifts of 37 sites."], "structure": {"cell": {"a": 7.421, "b": 3.517, "c": 10.815, "beta": 99.01}, "sites": [["Fe", "1a", 0, 0, 0], ["Fe", "1a", 0.3325, 0, 0.6751], ["Fe", "1a", 0.6648, 0, 0.3348], ["Fe", "1b", 0.1686, 0.5, 0.3447], ["Fe", "1b", 0.4979, 0.5, 0.0052], ["Fe", "1b", 0.8373, 0.5, 0.6785], ["Se", "1a", 0.0167, 0, 0.6244], ["Se", "1a", 0.3153, 0, 0.0566], ["Se", "1a", 0.3484, 0, 0.2878], ["Se", "1a", 0.6506, 0, 0.7273], ["Se", "1a", 0.6817, 0, 0.9533], ["Se", "1a", 0.9833, 0, 0.3942], ["Se", "1b", 0.6524, 0.5, 0.4794], ["Se", "1b", 0.9857, 0.5, 0.1448], ["S", "1b", 0.0124, 0.5, 0.8663], ["S", "1b", 0.3218, 0.5, 0.8124], ["S", "1b", 0.3414, 0.5, 0.5367], ["S", "1b", 0.6737, 0.5, 0.1984]], "relaxed_in": "r²SCAN", "starting_structure": "a calculated one from the Materials Project"}, "values": {"sites": {"Fe1": {"isomer_shift_mm_per_s": 0.34, "quadrupole_splitting_mm_per_s": 0.58, "Vzz_1e21_V_per_m2": 3.44, "asymmetry": 0.22, "Vzz_axis": "at 65° to its shortest bond (to S)"}, "Fe2": {"isomer_shift_mm_per_s": 0.37, "quadrupole_splitting_mm_per_s": 0.43, "Vzz_1e21_V_per_m2": 2.58, "asymmetry": 0.0, "Vzz_axis": "at 63° to its shortest bond (to S)"}, "Fe3": {"isomer_shift_mm_per_s": 0.36, "quadrupole_splitting_mm_per_s": 0.5, "Vzz_1e21_V_per_m2": 2.89, "asymmetry": 0.49, "Vzz_axis": "at 64° to its shortest bond (to S)"}, "Fe4": {"isomer_shift_mm_per_s": 0.34, "quadrupole_splitting_mm_per_s": -0.62, "Vzz_1e21_V_per_m2": -3.64, "asymmetry": 0.38, "Vzz_axis": "along b"}, "Fe5": {"isomer_shift_mm_per_s": 0.33, "quadrupole_splitting_mm_per_s": -0.64, "Vzz_1e21_V_per_m2": -3.8, "asymmetry": 0.32, "Vzz_axis": "along b"}, "Fe6": {"isomer_shift_mm_per_s": 0.31, "quadrupole_splitting_mm_per_s": -0.61, "Vzz_1e21_V_per_m2": -3.65, "asymmetry": 0.11, "Vzz_axis": "along b"}}, "mean_isomer_shift_mm_per_s": 0.34}, "ground_state": {"method": "r²SCAN", "program": "dft", "energy_above_hull_meV_per_atom": 47, "magnetic_order": "none"}, "notes_on_the_results": {"notes": ["By Löwdin's projections, Fe4's d orbitals hold 7.01 electrons, and dxy + dx²−y² − (dxz + dyz)/2 − dz² is −0.11, with z along the axis of Vzz; Fe5's d orbitals hold 6.99 electrons, and dxy + dx²−y² − (dxz + dyz)/2 − dz² is −0.12, with z along the axis of Vzz; Fe6's d orbitals hold 7.01 electrons, and dxy + dx²−y² − (dxz + dyz)/2 − dz² is −0.11, with z along the axis of Vzz. These counts move charge from anions to cations, so they compare only between sites with like neighbours, and to about 0.03 electron. A positive imbalance makes Vzz more positive, but uneven p orbitals, which aren't counted, often outweigh it.", "The remaining notes are on the crystal's structure and ground state.", "At its size, the gap in r²SCAN is typically 20 to 40% too narrow, by our tests, and can be under half the real one."]}, "run_times": {"this_property": ["r²SCAN single point with electric field gradients (18 atoms, 140 k-points): 28 s on 16 vCPUs (AMD EPYC).", "r²SCAN single point (18 atoms, 140 k-points): 28 s on 16 vCPUs (AMD EPYC).", "Together these used 15 vCPU-minutes."]}}